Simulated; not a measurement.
{"formula": "Y8Ge3PTe4", "space_group": "R-3m", "property": "Bader charges", "method": {"name": "r²SCAN+rVV10, with Bader's analysis of the density", "program": "our DFT code", "known_error": "In our tests on over 100 crystals, our DFT code's and VASP's mean charges of an element differed by 0.01 e in the median, and by about 0.3 e at most, in perchlorates, where our DFT code's match a calculation with all the electrons."}, "notes": ["A Bader charge is not an oxidation state: in a salt it's usually smaller, and in an alloy it also counts how the atoms share the space.", "Our own script averages the atoms' charges, and gives any maximum of the density on a bond between two like atoms of a non-metal or metalloid to those atoms.", "Electrons between the atoms, as in an electride, count as an atom's unless the density has a maximum there.", "The values leave out spin–orbit coupling."], "structure": {"cell": {"a": 8.41, "c": 21.139}, "sites": [["Y", "6c", 0, 0, 0.24], ["Y", "18h", 0.1665, 0.8335, 0.5723], ["Ge", "9d", 0.5, 0, 0.5], ["P", "3b", 0, 0, 0.5], ["Te", "3a", 0, 0, 0], ["Te", "9e", 0.5, 0, 0]], "relaxed_in": "r²SCAN+rVV10", "starting_structure": "a calculated one from the Alexandria database"}, "values": {"mean_charges_e": {"Y": 1.74, "Ge": -2.12, "P": -1.98, "Te": -1.41}, "mean_basin_volumes_Å3": {"Y": 16.4, "Ge": 35.3, "P": 33.0, "Te": 40.4}}, "ground_state": {"method": "r²SCAN+rVV10", "program": "our DFT code", "energy_above_hull_meV_per_atom": 0, "magnetic_order": "none"}, "run_times": {"this_property": ["Our DFT code, r²SCAN+rVV10 single point with Bader charges (16 atoms, 8×8×8 k-mesh): 35 s on 16 vCPUs (AMD EPYC)."]}}